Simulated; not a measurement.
{"formula": "LaPt2AlSi", "space_group": "P4/nmm", "property": "plasma frequency and Fermi velocity", "method": {"name": "r²SCAN", "program": "The DFT code and BoltzTraP2 26.3.1", "known_error": "In our tests on 28 metals, its plasma frequencies missed the measured ones by 13% in the median and were mostly too high, most of all in the magnets Fe and FeSn, at 1.7 and 2.6 times the measured."}, "notes": ["BoltzTraP2 interpolated the bands from 680 irreducible k-points. The sums over the Fermi surface are at 300 K, without spin–orbit coupling. The plasma frequency is Drude's, unscreened. All electrons are taken to have one mean free path λ, which isn't calculated. Correlations that make electrons heavier are left out."], "structure": {"origin_choice": 2, "cell": {"a": 4.295, "c": 10.225}, "sites": [["La", "2c", 0.25, 0.25, 0.2476], ["Pt", "2a", 0.75, 0.25, 0], ["Pt", "2c", 0.25, 0.25, 0.638], ["Al", "2b", 0.75, 0.25, 0.5], ["Si", "2c", 0.25, 0.25, 0.875]], "relaxed_in": "r²SCAN", "starting_structure": "a calculated one from the Open Quantum Materials Database"}, "values": {"plasma_frequency_eV": 4.62, "rms_fermi_velocity_1e5_m_per_s": 5.08, "resistivity_times_mean_free_path_1e-16_ohm_m2": 12.6, "lowest_plasma_frequency_eV": 3.19, "highest_plasma_frequency_eV": 5.18, "resistivity_times_mean_free_path_along_best_axis_1e-16_ohm_m2": 10.1, "resistivity_times_mean_free_path_along_worst_axis_1e-16_ohm_m2": 25.6}, "ground_state": {"method": "r²SCAN", "program": "dft", "energy_above_hull_meV_per_atom": 0, "magnetic_order": "none"}, "notes_on_the_results": {"notes": ["The plasma frequency is 5.18 eV in the ab plane and 3.19 along c, with a root mean square of 4.62. On their own k-mesh, these sums have 0.59 states per eV and atom at the Fermi level.", "The resistivity times λ is 10.1 × 10⁻¹⁶ Ω m² in the ab plane and 25.6 along c, with a harmonic mean of 12.6."]}, "run_times": {"this_property": ["r²SCAN single point with band energies (10 atoms, 256 k-points, bands at 50 k-points): 23 s on 4 vCPUs (AMD EPYC).", "r²SCAN single point with band energies, 6 runs (10 atoms, 256 k-points): from 10 s (bands at 276 k-points) to 27 s (bands at 320 k-points) on 16 vCPUs (AMD EPYC), summing to 2.0 min.", "BoltzTraP2, band interpolation and Boltzmann transport, 4 runs (10 atoms, 8 bands): from 5 s (50 irreducible k-points) to 9 s (680 irreducible k-points) on 4 vCPUs (Intel Xeon), summing to 26 s.", "Together these used 35 vCPU-minutes."]}}